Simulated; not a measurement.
{"formula": "Mg4Ta2O9", "space_group": "P-3c1", "property": "point defect", "of": {"defect": "Ta on Mg's site", "site": ["Mg", "4d", "1/3", "2/3", 0.3094]}, "method": {"name": "HSE06 supercell at one k-point, with the atoms relaxed from where r²SCAN left them after a search in PBEsol, and corrected for its size, with r²SCAN's changes of energy in a larger supercell of 270 atoms", "program": "VASP 6.6.1, with our DFT code for the band gap and the permittivities, and pydefect 0.10.1 for the correction", "known_error": "This sort of defect wasn't checked systematically, but donors' levels deeper than 0.1 eV were 0.3 eV from measured ones on average, and anion vacancies' 0.5 eV; those tests had no larger supercell and no relaxation in the hybrid."}, "notes": ["Each charge's spin was chosen at a k-point that splits degenerate levels, and in PBEsol unless another came close there, so a higher one may be the true one. Only the nearest neighbours are listed, so longer bonds may be left out. An element's sites are numbered in the order in which the structure lists them.", "The remaining notes are on the crystal's structure and ground state.", "In a wide-gap oxide of Ti, V, Nb, Ta, Mo or W, the gap in r²SCAN is typically 0 to 15% below the measured edge of absorption, by our tests."], "caution": "Some of these results are doubtful; see the notes after them.", "structure": {"cell": {"a": 5.156, "c": 14.03}, "sites": [["Mg", "4d", "1/3", "2/3", 0.0162], ["Mg", "4d", "1/3", "2/3", 0.3094], ["Ta", "4c", 0, 0, 0.1426], ["O", "6f", 0.2885, 0, 0.25], ["O", "12g", 0.0287, 0.3467, 0.9153]], "relaxed_in": "r²SCAN", "starting_structure": "a measured one from the Crystallography Open Database"}, "values": {"host_band_gap_eV": 6.04, "stable_charges": [3, 2, 1, 0, -1, -2], "transition_levels": [{"charges": "+3/+2", "above_valence_band_eV": 4.11, "below_conduction_band_eV": 1.93}, {"charges": "+2/+1", "above_valence_band_eV": 4.21, "below_conduction_band_eV": 1.83}, {"charges": "+1/0", "above_valence_band_eV": 5.01, "below_conduction_band_eV": 1.03}, {"charges": "0/-1", "above_valence_band_eV": 5.12, "below_conduction_band_eV": 0.92}, {"charges": "-1/-2", "above_valence_band_eV": 5.81, "below_conduction_band_eV": 0.23}], "capture_of_a_carrier": {"charge_before": 2, "captures": "hole", "zero_phonon_line_eV": 4.11, "relaxation_energy_eV": 1.24, "mean_phonon_energy_meV": 71, "huang_rhys_factor": 17.4, "classical_barrier_to_nonradiative_capture_eV": 1.66, "emission_peak_if_radiative_eV": 2.87, "emission_width_at_300_K_eV": 0.75}}, "ground_state": {"method": "r²SCAN", "program": "our DFT code", "energy_above_hull_meV_per_atom": 0, "magnetic_order": "none"}, "notes_on_the_results": {"notes": ["Charges from +3 to −3 were calculated, in a supercell of 120 atoms whose images lie 10.3 Å apart. There, at one mean-value k-point, away from Γ, VASP relaxed 75 defect structures with PBEsol, and then, with r²SCAN, the best at each charge that the defect held. A relaxation stops, often at its first step in the second functional, once it is predicted to gain under 4 meV more in the first or 8 meV in the second, and that gain is counted. One that runs out of steps may have up to 50 meV left. The size correction (after Kumagai and Oba) uses a static permittivity of 11.4 to 12.9 by axis. Each of two sites of Mg had its own search through the charges. The numbers here are for the site Mg2, on which the defect costs least in r²SCAN, to within 0.05 eV, at a charge of 0.", "VASP then relaxed the perfect cell and seven of the defect's structures in HSE06, on the same lattice. The perfect cell's atoms moved by up to 0.01 Å, which gained 0.09 eV, and the defect's structures were given the same moves beforehand. The valence-band top is the perfect cell's highest level, moved by r²SCAN's step from its k-point to the true top. The gap of 6.04 eV is HSE06's by our DFT code on r²SCAN's structure, plus the 0.09 eV by which relaxing widened it at the cell's k-point. These values leave out spin–orbit coupling, which narrows the ground state's gap by 0.06 eV.", "With r²SCAN, VASP also relaxed the states that are stable or nearly so in a larger supercell, of 270 atoms whose images lie 15.5 Å apart, and corrected them likewise. That changed their energies by −0.20 eV at +3, −0.05 eV at +2, +0.01 eV at +1, +0.01 eV at 0, −0.01 eV at −1, −0.07 eV at −2 and −0.11 eV at −3. HSE06 wasn't run in that cell, and its energies at those charges are given the same changes. A still larger cell might move a level by up to as much again, either way.", "As the Fermi level rises through the gap, the defect's charge goes from +3 to +2, then +1, then 0, then −1, then −2. (+3/+2) lies 4.11 eV above the valence-band top and 1.93 eV below the conduction-band bottom. (+2/+1) lies 4.21 eV above the valence-band top and 1.83 eV below the conduction-band bottom. (+1/0) lies 5.01 eV above the valence-band top and 1.03 eV below the conduction-band bottom. (0/−1) lies 5.12 eV above the valence-band top and 0.92 eV below the conduction-band bottom. (−1/−2) lies 5.81 eV above the valence-band top and 0.23 eV below the conduction-band bottom.", "Counting from the valence-band top, the study from r²SCAN's energies, in HSE06's gap of 5.95 eV on r²SCAN's structure, has (+3/+2) at 4.10 eV; (+2/+1) at 4.20 eV; (+1/0) at 4.94 eV; (0/−1) at 5.09 eV; (−1/−2) at 5.76 eV.", "At a charge of +3, it has 6 O at 1.93 to 2.06 Å, where Mg had 6 O at 2.03 to 2.20 Å. At a charge of +2, with one unpaired electron and 69% of the atoms' spin on one Ta, it has 6 O at 1.94 to 2.14 Å, where Mg had 6 O at 2.03 to 2.20 Å. At a charge of +1, it has 6 O at 1.96 to 2.20 Å, where Mg had 6 O at 2.03 to 2.20 Å, and lies 0.3 Å off the site. At a charge of 0, with one unpaired electron and 82% of the atoms' spin on two Ta, it has 6 O at 2.03 to 2.20 Å, where Mg had 6 O at 2.03 to 2.20 Å, and lies 0.3 Å off the site. At a charge of −1, it has 6 O at 2.03 to 2.19 Å, where Mg had 6 O at 2.03 to 2.20 Å, and lies 0.3 Å off the site.", "The defect's own relaxation in HSE06 gained 0.02 eV at +3, 0.02 eV at +2, 0.02 eV at +1, 0.02 eV at 0, 0.03 eV at −1, 0.02 eV at −2 and 0.04 eV at −3.", "At a charge of +2 the defect can capture a hole from the valence-band top, which frees 4.11 eV. The atoms then move, by 2.5 amu^½ Å in mass-weighted distance, and give 1.24 eV to phonons, so the emission peaks at 2.87 eV. Of that relaxation, 0.32 eV is the correction for the cell's size, mostly for the ions' polarisation beyond it. The motion and its forces are only those within the cell. By the forces that set off that motion, the phonons' mean energy is 71 meV, and so the Huang–Rhys factor is 17. That makes the band 0.70 eV wide at half its height in the cold, and 0.75 eV at 300 K. The two states' parabolas cross 1.7 eV up, which is the classical barrier to capture without light. Any error in HSE06's gap passes into these energies. Stiff modes rule the phonons' mean energy, so the Huang–Rhys factor is a lower bound. This isn't the light of a transition within Ta's own d or f shells, which wasn't calculated. In our one test, HSE06 put the emission of C in GaN 0.6 eV too low.", "Where Ta has a partly filled d or f shell, its levels are less sure, since its starting structures and spins come from semilocal functionals, and a hybrid too can misplace such a shell. That near the conduction-band bottom, and at so high a charge, (−1/−2) may not lie in the gap at all, given the error of the correction for the cell's size.", "The levels on the other site are only for information, and are from r²SCAN's energies in the first supercell, counted from HSE06's valence-band top. On Mg1 it costs 0.02 eV less in mid-gap, and has (+3/+2) at 4.05 eV; (+2/+1) at 4.61 eV; (+1/0) at 5.09 eV; (0/−1) at 5.10 eV; (−1/−2) at 5.57 eV.", "The charges +2 and 0 are stable by 0.06 eV at most, which is within this method's error, so they may not all be stable. In the study in r²SCAN, the last electron at a charge of −2 is bound hardly more deeply, if at all, than one that traps itself in the perfect crystal, which gains 0.65 eV with its self-interaction avoided. So it may belong or pass to the host, and that charge may not be stable. In such a compound of Ta, HSE06's gap may be too wide as well as too narrow, and the levels' depths err with it."]}, "run_times": {"this_property": ["Our DFT code, HSE06 single point with band energies (30 atoms, 36 k-points, bands at 3 k-points): 1.7 min on 16 vCPUs (AMD EPYC).", "Our DFT code, r²SCAN single point with band energies (30 atoms, 72 k-points, bands at 4 k-points): 19 s on 4 vCPUs (Intel Xeon 6975P-C).", "Our DFT code, r²SCAN DFPT Γ-point phonons, permittivity and Born charges with their ground state (30 atoms, 36 k-points, further k-points of its own for the field's response): 61 s on 16 vCPUs (AMD EPYC).", "pydefect, finite-size charge corrections, 92 runs: 2 to 3 s each on 4 vCPUs, summing to 3.6 min.", "Its runs, timed or not, include those on the perfect crystal, and the semilocal search for the defect's structures."]}}